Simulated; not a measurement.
{"formula": "HgGa4As4Se", "space_group": "R3m", "property": "surface energy and band edges", "of": {"face": "(0 0 0 1)", "terminations": ["half a plane of Hg, with As at 2.53 Å beneath it as cut", "half a plane of Hg, with Se at 1.33 Å beneath it as cut"]}, "method": {"name": "r²SCAN+rVV10 on a slab, with HSE06 for the band edges that are marked so", "program": "dft", "known_error": "We haven't tested such a face's values against measurement."}, "notes": ["The surface stress is rough: in our test on one face of a metal, it went from 0.8 to 1.9 N/m with the mesh and the thickness.", "The cut leaves half of one plane on each side, and a face that ends in a whole plane can have very different values.", "The cut breaks 10.7 Hg–Se (2.68 Å) and 3.6 Hg–As (2.53 Å) bonds per nm², for the two new faces together.", "The slab's two sides differ, so its energy and stress are their means, and any pair of numbers is in the order of the terminations.", "The slab is bare and stoichiometric. A learned potential (PET-OMat) chose its cut and starting positions, from which r²SCAN+rVV10 relaxed it, with its middle held. A reconstruction may have been missed.", "The remaining notes are on the crystal's structure and ground state.", "Without spin–orbit coupling, a narrow gap in r²SCAN+rVV10 of a compound of Sb, Te, Hg or Tl can be too wide as well as too narrow.", "With spin–orbit coupling a gap in r²SCAN+rVV10 is usually too narrow, so it needn't be nearer the real one than the gap without."], "caution": "Some of these results are doubtful; see the notes after them.", "structure": {"cell": {"a": 4.026, "c": 50.365}, "sites": [["Hg", "3a", 0, 0, 0], ["Ga", "3a", 0, 0, 0.1949], ["Ga", "3a", 0, 0, 0.3992], ["Ga", "3a", 0, 0, 0.5925], ["Ga", "3a", 0, 0, 0.7971], ["As", "3a", 0, 0, 0.0503], ["As", "3a", 0, 0, 0.2436], ["As", "3a", 0, 0, 0.4479], ["As", "3a", 0, 0, 0.8457], ["Se", "3a", 0, 0, 0.6402]], "relaxed_in": "r²SCAN+rVV10", "starting_structure": "a calculated one, made by putting other elements into a structure from the Materials Project or the Crystallography Open Database and relaxing it with the learned potential PET-OMat", "slab": {"atoms": 40, "thickness_A": 33.6, "surface_cell": {"a": 4.03, "b": 6.97, "gamma": 90.0}}}, "values": {"mean_surface_energy_J_per_m2": 0.81, "ionisation_energy_eV": null, "electron_affinity_eV": null, "mean_tensile_surface_stress_averaged_over_directions_N_per_m": 0.9, "outer_atoms_move_out_from_slab_middle_A": [{"Hg": -0.68}, {"Hg": -1.13}]}, "ground_state": {"method": "r²SCAN+rVV10", "program": "dft", "energy_above_hull_meV_per_atom": 17, "magnetic_order": "none"}, "notes_on_the_results": {"notes": ["Once relaxed, the slab seems to have an electric field inside, which tilts its levels from one face to the other. So its levels are unreliable, and aren't given as values.", "Relaxing moves Hg atoms by up to 2.2 Å, so the values are of a face that has rearranged, and may no longer end as it was cut.", "The slab has no gap, because its faces have states of their own or charge passes between them. Moments or a larger reconstruction could open a gap and lower the energy.", "The values leave out spin–orbit coupling, which takes the crystal's gap from 0.56 to 0.45 eV, and can move both band edges."]}, "run_times": {"this_property": ["The learned potential PET-OMat, first guess at the structure, which DFT may not use (10 atoms): 8 s on 4 vCPUs (AMD EPYC).", "The learned potential PET-OMat, screening and relaxations of candidate slabs, 4 runs (at most 128 atoms): from 34 s (1 face) to 4.7 min (14 faces) on 16 vCPUs, summing to 7.8 min.", "r²SCAN+rVV10 relaxation in a fixed cell, 7 runs (cell with vacuum): from 41 s (20 atoms, 54 k-points, 4 steps) to 3.5 min (90 atoms, 8 k-points, 7 steps) on 16 vCPUs (AMD EPYC), summing to 15 min.", "r²SCAN+rVV10 single point, 27 runs: from 12 s (10 atoms, 119 k-points) to 8.9 min (100 atoms, 28 k-points, cell with vacuum) on 16 vCPUs (AMD EPYC), summing to 69 min.", "r²SCAN+rVV10 single point, 2 runs: 29 s (20 atoms, 15 k-points, cell with vacuum) and 60 s (10 atoms, 170 k-points) on 4 vCPUs (AMD EPYC).", "r²SCAN+rVV10 single point (180 atoms, 14 k-points, cell with vacuum): 11 min on 32 vCPUs (Intel Xeon).", "r²SCAN+rVV10 single point with band energies, 2 runs (90 atoms, cell with vacuum): 4.8 min (7 k-points, bands at 15 k-points) and 6.0 min (10 k-points, bands at 17 k-points) on 16 vCPUs (AMD EPYC).", "r²SCAN+rVV10 single point with band energies (10 atoms, 100 k-points, bands at 1 k-point): 16 s on 4 vCPUs (AMD EPYC).", "HSE06 single point, 4 runs: from 28 s (10 atoms, 100 k-points) to 5.7 min (60 atoms, 4 k-points, cell with vacuum) on 16 vCPUs (AMD EPYC), summing to 11 min.", "Together these used 36 vCPU-hours.", "These runs were for 7 cuts of its faces together."]}}